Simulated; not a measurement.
{"formula": "Ti5CoAs2", "space_group": "I4/mcm", "property": "orbital make-up of the electronic states", "method": {"name": "r²SCAN, with Löwdin's projections of the states", "program": "our DFT code", "known_error": "In our tests on 61 crystals, our DFT code and VASP agreed within 0.05 eV on a centre and 1 point on a share nine times in ten, but another choice of orbitals often changes a share by 10 to 60% of itself, and typically moves a centre by 0.1 eV, or by 0.3 for an early metal's d and 0.7 for a metal's p."}, "notes": ["Our DFT code projects the states on free atoms' orbitals, made orthogonal by Löwdin's method, and our own script averages over energy, so counts and shares are approximate.", "A shell's centre is the mean energy of the middle 80% of its filled states, over all its element's atoms, and its marks are the means around their 10% and 90% points. Its count includes its share of the bonds, so a formally empty shell has one too.", "Energies are from the Fermi level, and states are counted down to −12 eV, or −17 for Ti 3d, As 4s and As 4p. A shell may have gaps between its marks, so its centre is a mean and needn't be a level. Weight in a distant band can pull a mark far out, and the centre too.", "Densities of states are of both spins, and are converged to about 5%, except beside narrow peaks and in dips. Those at the Fermi level are averaged over about 0.1 eV, so beside a steep edge they take in its tail.", "The rest of the states lies in shells that aren't named, such as most elements' outer s, or in no orbital, as between the atoms. Most metals' empty p shells aren't projected on, so their neighbours' counts and shares take in part of that weight.", "The remaining notes are on the crystal's structure and ground state.", "r²SCAN puts the magnetic metals Cr, Fe and Co too low in energy beside many of their compounds, so one that has been made can seem unstable, most of all where that element is among its competing phases.", "r²SCAN can give a metal moments that are too large, or that the real one lacks, and can choose the wrong order."], "structure": {"cell": {"a": 9.84, "c": 5.044}, "sites": [["Ti", "4b", 0, 0.5, 0.25], ["Ti", "16k", 0.0764, 0.2109, 0], ["Co", "4a", 0, 0, 0.25], ["As", "8h", 0.1609, 0.6609, 0]], "relaxed_in": "r²SCAN", "starting_structure": "a calculated one, made by putting other elements into a structure from the Materials Project or the Crystallography Open Database and relaxing it with the learned potential PET-OMat"}, "values": {"filled_shells": {"Ti 3d": {"electrons_per_atom": 3.0, "centre_eV": -1.66, "lower_mark_eV": -4.5, "upper_mark_eV": -0.2}, "Co 3d": {"electrons_per_atom": 7.8, "centre_eV": -2.16, "lower_mark_eV": -3.2, "upper_mark_eV": -0.8}, "As 4s": {"electrons_per_atom": 1.5, "centre_eV": -12.02, "lower_mark_eV": -12.6, "upper_mark_eV": -9.9}, "As 4p": {"electrons_per_atom": 3.9, "centre_eV": -4.18, "lower_mark_eV": -5.7, "upper_mark_eV": -2.4}}, "states_at_the_fermi_level_per_eV_per_atom": 0.9, "mean_states_per_eV_per_atom_in_ranges_from_the_fermi_level": {"−1.5 to 0 eV": 0.97, "−0.3 to 0 eV": 1.03, "0 to 0.3 eV": 0.77, "0 to 1.5 eV": 0.87}, "shares_at_the_fermi_level_percent": {"Ti 3d": 77, "Co 3d": 12, "As 4p": 2, "the rest": 9}, "states_at_the_fermi_level_per_eV_per_atom_of_its_element": {"Ti 3d": 1.12, "Co 3d": 0.86, "As 4s": 0.01, "As 4p": 0.058}}, "ground_state": {"method": "r²SCAN", "program": "our DFT code", "energy_above_hull_meV_per_atom": 68, "magnetic_order": "ferromagnetic"}, "notes_on_the_results": {"notes": ["Within 1.5 eV of the Fermi level the density of states, per eV and atom and averaged over about 0.1 eV, is highest (1.27) at −0.55 eV. Within 1.5 eV of the Fermi level it is lowest (0.66) at −1.20 eV."]}, "run_times": {"this_property": ["Our DFT code, r²SCAN single point with density of states (16 atoms, 8×8×8 k-mesh, 15×15×15 k-mesh for the density of states, spin-polarised): 2.5 min on 16 vCPUs (AMD EPYC)."]}}